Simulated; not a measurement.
{"formula": "Hf2ZrFe4As4", "space_group": "Pm", "property": "band gap", "method": {"name": "HSE06, without phonons or spin–orbit coupling", "program": "dft", "known_error": "In our tests HSE06 closed several narrow gaps, of up to 0.3 eV, and an optical one of 0.75 eV. A zero can also be false where the real crystal has a lower symmetry."}, "notes": ["The run keeps the crystal's symmetry, so it could miss a gap that needs orbitals or charges to order.", "The remaining notes are on the crystal's structure and ground state.", "r²SCAN puts the magnetic metals Cr, Fe and Co too low in energy beside many of their compounds, so one that has been made can seem unstable, most of all where that element is among its competing phases.", "r²SCAN can give a metal moments that are too large, or that the real one lacks, and can choose the wrong order."], "values": {"band_gap_eV": 0.0}, "structure": {"cell": {"a": 6.502, "b": 3.697, "c": 7.606, "beta": 89.72}, "sites": [["Hf", "1a", 0, 0, 0], ["Hf", "1a", 0.4908, 0, 0.8432], ["Zr", "1b", 0.5868, 0.5, 0.4964], ["Fe", "1a", 0.4404, 0, 0.2277], ["Fe", "1a", 0.9181, 0, 0.6194], ["Fe", "1b", 0.1782, 0.5, 0.7224], ["Fe", "1b", 0.6712, 0.5, 0.1239], ["As", "1a", 0.2765, 0, 0.5221], ["As", "1a", 0.8194, 0, 0.3081], ["As", "1b", 0.2917, 0.5, 0.0539], ["As", "1b", 0.7967, 0.5, 0.8112]], "relaxed_in": "r²SCAN", "starting_structure": "a calculated one from the Open Quantum Materials Database"}, "ground_state": {"method": "r²SCAN", "program": "dft", "energy_above_hull_meV_per_atom": 86, "band_gap_eV": 0.0, "band_gap_with_spin_orbit_eV": 0.0, "magnetic_order": "antiferromagnetic"}, "run_times": {"this_property": ["HSE06 single point with band energies (22 atoms, 40 k-points, bands at 14 k-points, spin-polarised): 4.9 min on 32 vCPUs (Intel Xeon).", "HSE06 single point (22 atoms, 40 k-points, spin-polarised): 6.2 min on 16 vCPUs (Intel Xeon).", "Together these used 4.3 vCPU-hours."]}}